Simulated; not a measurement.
{"defect": "a dangling bond on Si, backed by three C", "passivant": "Cl", "place": "0.7 Å into the 4H-SiC from interface 1, the Si face, (0001), of 4H-SiC under SiO₂", "stack": "SiO₂ on the polar faces of 4H-SiC (model 3)", "series": ["one dangling bond's passivants (at H183, a dangling bond on Si, backed by three C) in a stack of SiO₂ on the polar faces of 4H-SiC (model 3), by the passivant"], "model": "The clean cell has 280 atoms and is 11.1 × 11.1 Å in the plane. It repeats 15 Å of 4H-SiC and 12 Å of amorphous SiO₂, with no vacuum. In the plane the 4H-SiC has r²SCAN's lattice constant (a = 3.078 Å). The film is one small, fully bonded network of about 2.2 g/cm³, which stands in for the glass. Interface 1 has 11 Si–O bonds to the film, with one C adatom on a hollow between three Si (the H3 site). Interface 2 has six C–Si and three C–O bonds to the film. The cell is one of 48 networks that were annealed by switching bonds under a model of springs, with eight H atoms on chosen sorts of site. The learned potential PET-MAD relaxed the lowest, and r²SCAN chose among eight for a low energy, a clean gap, a small field in the channel and a usual density. The cell was aged until 47 anneals and pushes with PET-MAD proposed nothing that r²SCAN put 0.01 eV lower. r²SCAN then relaxed its atoms and its period. A real interface has many local structures, and this is only one.", "method": "Plane-wave PAW DFT in our DFT code, with waves that fade out about a cutoff of 510 eV and end at 561, the one k-point (¼, ¼, ¼) and 0.01 eV of Gaussian smearing. The meta-GGA r²SCAN and the screened hybrid HSE06 each relaxed all the atoms, at a fixed lattice. The learned potential PET-MAD, which knows no charge, relaxed 12 starts of the bare defect and 40 with the passivant, and proposed their forms. Rough neutral single points, and then the relaxed states' orbitals, suggested which charges could be stable with the Fermi level between about -1.6 and 4.7 eV on HSE06's scale below. No charge past ±4 was tried, nor past ±2 in a cell that differs from the clean one only by an O atom or an added H. r²SCAN relaxed the likeliest forms, and any that were built by rule, with the charge +1, 0 or −1 when bare and +2, +1 or 0 with the passivant. In each charge that the passivated one held, it also relaxed any new form among the lowest two that another learned potential found from those forms and 32 or more distortions. For the passivated defect that search had two rounds, whose starts and forms are counted together, repeats included. The second had more and other distortions, and handed up to twice as many forms to r²SCAN. HSE06 relaxed the lowest of them, and further starts. Each charge's lowest state was then solved again with a free spin and a search for lower electronic states. A charge counts only if it stays at the defect, and its periodic images are removed by this study's own solution of Komsa and Pasquarello's model for layered dielectrics. The single points are only of the charges that HSE06 holds. So small a cell can't show a shallow level. A layer's band edges are calculated apart, in the same functional on a k-mesh, and lined up by the potential at its inner atoms. They are the bulk material's, and lack a thin layer's confinement, though a monolayer's are those of the lone sheet. A crystal's have r²SCAN's shift from spin–orbit coupling, which nothing else has, and a glass's lie in the tails of its bands. No energy has vibrations or temperature.", "known_errors": "Against 10 measured activation energies of H₂'s reaction with dangling bonds and of the H's loss, with zero-point terms, HSE06 was 0.35 eV off on average (16% of their size). That missed our marks, but beat predicting no change between like cases. The others' mean misses were: HISS 0.36 eV (17%), r²SCAN 0.39 eV (18%). At the Si and Ge of a channel, its barriers counted from H₂ in the gas were on average 0.33 eV too low (21%), and its energies to free an H atom 0.48 eV too high (18%). Some of the measured barriers count from H₂ dissolved in the oxide, which could move that first error by 0.1 eV (6%) either way. Those are all in Si, SiGe, SiC or SiO₂, and no other material's, passivant's or step's energy was checked. r²SCAN's anharmonic X–H stretches were on average 2.6% from 12 measured ones, some of them on free surfaces. That failed our check, as it did no better between like cases than predicting no change. Against 10 measured levels of dangling bonds at Si and SiC under SiO₂, HSE06 was 0.58 eV off on average (28% of the gap). That failed our check, as it did no better between like cases than predicting no change. On Si its +1/0 levels were on average 0.31 eV too low (28%), and its 0/−1 levels 0.13 eV too high (12%). On SiC those of a C adatom over a second-layer C, which may not be the measured centre, were 2.01 eV too high (62%). On the hollow site, which was tried afterwards, its +1/0 level was 0.43 eV too low (13%), and its 0/−1 level 0.92 eV too high (28%). Against 46 measured levels of main-group defects in bulk crystals, placed in the middle of such stacks' channels, HSE06 gave a value for 43, and was 0.13 eV off on average (7% of the gap). That missed our marks, but beat predicting no change between like cases. Against 24 measured levels of transition metals placed likewise, HSE06 was 0.18 eV off on average (13% of the gap). That passed our check. Against 9 measured levels in insulators, which are less surely assigned, HSE06 gave a value for 7, and was 0.54 eV off on average (8% of the insulator's calculated gap), mostly too low. That missed our marks, but beat predicting no change between like cases. Against 36 measured valence offsets at insulators, HSE06 was 0.73 eV off on average (36% of their size), mostly too low. That missed our marks, but beat predicting no change between like cases. HSE06's isotropic hyperfine couplings were a median of 22% from 9 measured ones. That missed our marks, but beat predicting no change between like cases. This stack's HSE06 barrier for holes from 4H-SiC into amorphous SiO₂, at its (0001) face, is 0.30 eV (11%) under the median of 4 laboratories' measurements, which span 1.1 eV. This stack's HSE06 barrier for electrons from the valence edge of 4H-SiC into amorphous SiO₂, at its (0001) face, is 1.05 eV (18%) under one laboratory's measurement. A 4×4 k-mesh moved r²SCAN's formation energies of seven defects by up to 0.03 eV (about 1%) in a stack on Si that is 12 Å wide, and a Si vacancy's by 0.18 eV (about 5%) in one of 11 Å. The search for forms had one round unless the method says two, and it can miss a lower one, above all in a glass. After one round, a harder search put some charge over 0.1 eV lower in r²SCAN in 18 of 70 random defects, by 0.55 eV on average (19% of those formation energies) and up to 1.3. After two, a third round did so in 8 of 50 others, by 0.47 eV on average (23% of those formation energies) and up to 1.0. A state with fewer than two unpaired electrons had our DFT code's light search for lower electronic states, and its standard one lowered none of 180 such states. In 139 defects, VASP's r²SCAN levels on the same structures differed by 0.02 eV on average (0.8% of the first layer's HSE06 gap). In 73 cases drawn at random, a wider search from another seed found a passivated form over 0.1 eV lower in r²SCAN for 21, by up to 3.44 eV (74% of its binding energy). In 69 cases, VASP's r²SCAN binding energy on the same structures differed by 0.03 eV on average (0.5%).", "notes": ["The stack was built round an H atom at this site, so a larger passivant may have less room than one that was there as the insulator grew.", "In each charge the search preferred forms in which the passivant stays as a cap on that atom. One with other bonds can be lower.", "With the passivant: Other charges were tried only in r²SCAN, which gave none that HSE06 took up. This cell can't show a shallow level.", "With the passivant: The defect may have further levels in its own layer's wider gap, since a charge whose orbital lies in the bands of 4H-SiC can't be kept on it here.", "With the passivant: In charge 0 it lies 0.4 Å into the amorphous SiO₂ from interface 1, the Si face, (0001), of 4H-SiC under SiO₂."], "conventions": "Edges, levels and orbitals count from each functional's own valence edge of 4H-SiC, where that layer comes nearest to the bare defect. A built-in field makes that edge vary with depth, which moves any energy that changes the charge. A binding energy is what it takes to remove the passivant, and a reaction energy is negative where passivation gives energy off. An energy at an edge or at mid-gap has the Fermi level there in 4H-SiC, and each defect in its lowest held charge. Atoms keep their numbers in the clean stack, added ones follow those, and z runs across the layers. Each near atom is at its periodic image nearest the defect, so a bond may cross the cell's edge. An IAO charge is an atom's charge in our DFT code's intrinsic atomic orbitals.", "band_edges_eV": {"HSE06": {"4H-SiC": {"valence": 0.0, "conduction": 3.13}, "amorphous SiO₂": {"valence": -2.52, "conduction": 4.96}}, "HISS": {"4H-SiC": {"valence": 0.0, "conduction": 3.67}, "amorphous SiO₂": {"valence": -2.88, "conduction": 5.66}}, "TASK": {"4H-SiC": {"valence": 0.0, "conduction": 2.96}, "amorphous SiO₂": {"valence": -2.31, "conduction": 6.19}}, "r²SCAN": {"4H-SiC": {"valence": 0.0, "conduction": 2.6}, "amorphous SiO₂": {"valence": -2.07, "conduction": 4.29}}, "G₀W₀ from HSE06, in the bulk crystal, on HSE06's scale, with no like correction to the defect's levels": {"known_error": "G₀W₀'s edges aren't shown to be better than the hybrids'. It has no vertex terms or vibrations, its gap of Si is 1.41 eV, or 26% over the 1.12 measured at room temperature, and a start from r²SCAN made seven crystals' gaps 6 to 15% narrower.", "4H-SiC": {"valence": -0.68, "conduction": 3.01}}}, "binding_energy_eV": {"against a free Cl atom": {"with both in charge 0": {"HSE06": 4.37, "HISS": 4.43, "r²SCAN": 4.55}, "at the valence edge": {"HSE06": 2.83, "HISS": 2.61, "r²SCAN": 3.48}, "at mid-gap": {"HSE06": 4.37, "HISS": 4.43, "r²SCAN": 4.55}, "at the conduction edge": {"HSE06": 4.07, "HISS": 4.07, "r²SCAN": 4.39}}}, "reaction_energy_at_mid-gap_eV": {"exchanging atoms with Cl₂ molecules": {"HSE06": -3.07, "HISS": -3.23, "r²SCAN": -3.26}, "from HCl, giving off 1/2 H₂": {"HSE06": -2.09, "HISS": -2.21, "r²SCAN": -2.29}}, "effect on the gap of 4H-SiC": {"bare, it has a deep level in the gap; with the passivant, it is neutral across the gap": ["HSE06", "HISS", "r²SCAN"]}, "lowest_held_charges_as_the_Fermi_level_rises_through_that_gap": {"bare": {"HSE06": ["+1", "0", "−1"], "HISS": ["+1", "0", "−1"], "TASK": ["+1", "0", "−1"], "r²SCAN": ["+1", "0", "−1"]}, "passivated": {"HSE06": ["0"], "HISS": ["0"], "r²SCAN": ["0"]}}, "charge_transition_levels_eV": {"bare": {"+1/0": {"HSE06": 1.54, "HISS": 1.82, "TASK": 1.19, "r²SCAN": 1.07}, "0/−1": {"HSE06": 2.84, "HISS": 3.31, "TASK": 2.63, "r²SCAN": 2.44}}, "passivated": "No deep level was found."}, "agreement_of_the_functionals": {"spread_of_the_binding_energy_at_mid-gap": "0.18 eV, or 4% of HSE06's binding energy", "all_give_the_reaction_with_the_elements_one_sign": true, "all_give_one_effect_on_the_gap": true}, "bare_at_mid-gap_in_HSE06": [{"charge": "0", "net_spin_moment_mu_B": 1, "atoms": [{"atom": "Si179", "bonds_angstrom": {"C153": 1.889, "C163": 1.899, "C165": 1.909}, "bond_angles_degrees": [109.1, 110.3, 114.0], "iao_charge": 0.74, "iao_charge_in_the_clean_stack": 0.9}], "largest_move_of_a_host_atom_angstrom": {"within 5 Å": 0.03, "beyond": 0.0}, "hirshfeld_spins": {"Si179": 0.6}, "hyperfine_couplings_MHz": [{"atom": "Si179", "isotope": "Si-29", "isotropic": -584.0, "principal_values": [-727.5, -512.5, -512.0]}, {"atom": "Si148", "isotope": "Si-29", "isotropic": -35.2, "principal_values": [-41.0, -32.6, -31.9]}, {"atom": "C165", "isotope": "C-13", "isotropic": 27.5, "principal_values": [22.5, 22.8, 37.4]}, {"atom": "Si150", "isotope": "Si-29", "isotropic": -31.2, "principal_values": [-36.5, -28.9, -28.0]}], "localised_orbitals": [{"eV": 0.98, "spin": "up", "filling": 1.0, "share_on_the_near_atoms": 0.87, "largest_shares": {"Si179": 0.52}}, {"eV": 3.28, "spin": "down", "filling": 0.0, "share_on_the_near_atoms": 0.76, "largest_shares": {"Si179": 0.4}}], "included_correction_for_periodic_images_eV": 0.0}], "passivated_in_HSE06": [{"charge": "0", "net_spin_moment_mu_B": 0, "atoms": [{"atom": "Cl281", "bonds_angstrom": {"Si179": 2.063}, "iao_charge": -0.27}, {"atom": "Si179", "bonds_angstrom": {"C153": 1.879, "C163": 1.886, "C165": 1.891, "Cl281": 2.063}, "bond_angles_degrees": [103.1, 108.8, 109.3, 110.2, 110.9, 114.3], "iao_charge": 1.06, "iao_charge_in_the_clean_stack": 0.9}], "new_bonds_angstrom": {"Si179–Cl281": 2.06}, "largest_move_of_a_host_atom_angstrom": {"within 5 Å": 0.08, "beyond": 0.05}, "included_correction_for_periodic_images_eV": 0.0, "near_atoms_angstrom": {"Si179": [0.01, -0.05, -1.03], "Cl281": [-0.01, 0.05, 1.03], "C165": [0.45, 1.71, -1.55], "C163": [-1.67, -0.65, -1.64], "C153": [1.33, -1.27, -1.6], "O271": [0.53, -2.99, 0.52], "O260": [-3.02, 0.5, 0.44], "Si180": [-0.93, 2.92, -1.02], "Si177": [-2.97, 0.6, -1.18], "O221": [-1.26, 2.96, 0.61], "Si172": [2.21, 2.24, -0.94], "Si171": [3.05, -0.77, -0.96], "Si178": [0.81, -3.01, -1.11], "Si191": [0.83, -2.91, 2.11], "O231": [2.03, -1.95, 2.5], "O273": [-0.34, -2.33, 3.06], "Si150": [0.45, 1.68, -3.5], "Si138": [1.31, -1.28, -3.54], "Si148": [-1.68, -0.6, -3.58]}}], "charges_tried_and_not_held_with_the_passivant": {"r²SCAN": {"+2": "a hole lay in the stack's own filled states, wholly or in part", "+1": "a hole lay in the stack's own filled states, wholly or in part"}}, "run_times": ["r²SCAN relaxation in our DFT code, 5 runs (279 to 280 atoms): 40 to 180 s each on 16 vCPUs (AMD EPYC, Intel Xeon).", "search of the defect's forms with the learned potential PET-MAD, 3 runs (279 to 280 atoms): 253 to 516 s each on 16 vCPUs (AMD EPYC, Intel Xeon).", "r²SCAN single point with a search for lower states in our DFT code, 4 runs (279 to 280 atoms): 90 to 271 s each on 16 vCPUs (AMD EPYC).", "r²SCAN rough single points on the proposed forms in our DFT code, 3 runs (279 to 280 atoms): 56 to 139 s each on 16 vCPUs (AMD EPYC, Intel Xeon, Intel Xeon Platinum 8259CL).", "HSE06 relaxation in our DFT code (280 atoms): 263 s on 16 vCPUs (AMD EPYC).", "HSE06 single point with a search for lower states in our DFT code, 4 runs (279 to 280 atoms): 31 to 43 s each on one H200.", "HSE06 relaxation in our DFT code, 3 runs (279 atoms): 14 to 21 s each on one H200.", "HISS single point with a search for lower states in our DFT code, 4 runs (279 to 280 atoms): 44 to 70 s each on one H200.", "TASK single point with a search for lower states in our DFT code, 4 runs (279 to 280 atoms): 89 to 264 s each on 16 vCPUs (AMD EPYC).", "r²SCAN relaxation in our DFT code, 3 runs (280 atoms): 9 to 16 s each on one H100.", "relaxations with a learned potential, and not DFT, 2 runs (280 atoms): 4 to 9 s each on one shared H100.", "r²SCAN single point with a search for lower states in our DFT code (280 atoms): 11 s on one H100.", "HSE06 relaxation in our DFT code (280 atoms): 19 s on one H100.", "HSE06 single point with a search for lower states in our DFT code (280 atoms): 32 s on one H100.", "HISS single point with a search for lower states in our DFT code (280 atoms): 49 s on one H100."]}